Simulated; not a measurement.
{"formula": "Li6Gd(BO3)3", "space_group": "P2_1/c", "property": "relaxed structure and formation energy", "method": {"name": "r²SCAN", "program": "dft", "known_error": "On oxides and halides in our tests, it missed measured formation enthalpies by 0.07 eV per atom and volumes by 1% on average. Its competing phases and elements may have used any of our builds. Put on one zero, their energies agreed within 0.13 meV per atom in nine of ten, but about one magnetic run in fifty ended in another state."}, "notes": ["The hull is built from a list of measured and predicted phases of these elements, in the same method. Most of those were relaxed by a learned potential and then loosely by DFT, which in a few left the potential's cell as it was.", "A label such as Li1 counts that element's sites, in the structure's order.", "Our list of phases has no other structure of this formula, so none was compared.", "The gap in r²SCAN is typically 20 to 30% too narrow, by our tests.", "r²SCAN can choose the wrong magnetic order, or give one to a crystal that really has none."], "caution": "Some of these results are doubtful; see the notes after them.", "structure": {"cell": {"a": 7.207, "b": 16.4, "c": 6.672, "beta": 105.39}, "sites": [["Li", "4e", 0.0588, 0.2042, 0.0479], ["Li", "4e", 0.0463, 0.5298, 0.1704], ["Li", "4e", 0.1933, 0.0346, 0.0556], ["Li", "4e", 0.2141, 0.7056, 0.8664], ["Li", "4e", 0.362, 0.5518, 0.9193], ["Li", "4e", 0.4288, 0.5031, 0.3243], ["Gd", "4e", 0.4194, 0.1898, 0.8477], ["B", "4e", 0.058, 0.1142, 0.6882], ["B", "4e", 0.2121, 0.6199, 0.4981], ["B", "4e", 0.4158, 0.1344, 0.3382], ["O", "4e", 0.0351, 0.5874, 0.4126], ["O", "4e", 0.0738, 0.1971, 0.726], ["O", "4e", 0.1072, 0.5772, 0.9245], ["O", "4e", 0.221, 0.0676, 0.7707], ["O", "4e", 0.2368, 0.7015, 0.5544], ["O", "4e", 0.3472, 0.1839, 0.1667], ["O", "4e", 0.3777, 0.5729, 0.538], ["O", "4e", 0.4135, 0.0521, 0.3236], ["O", "4e", 0.5035, 0.6728, 0.9733]], "relaxed_in": "r²SCAN", "before_relaxation": {"source": "a measured one from the Crystallography Open Database", "space_group": "P2_1/c", "cell": {"a": 7.228, "b": 16.506, "c": 6.693, "beta": 105.37}, "sites": [["Li", "4e", 0.0434, 0.202, 0.0579], ["Li", "4e", 0.0544, 0.5321, 0.1794], ["Li", "4e", 0.1743, 0.037, 0.0334], ["Li", "4e", 0.2184, 0.7056, 0.8692], ["Li", "4e", 0.3925, 0.5571, 0.967], ["Li", "4e", 0.4285, 0.504, 0.325], ["Gd", "4e", 0.4187, 0.1886, 0.8479], ["B", "4e", 0.0647, 0.1194, 0.6875], ["B", "4e", 0.197, 0.6244, 0.4975], ["B", "4e", 0.4179, 0.1545, 0.3434], ["O", "4e", 0.0199, 0.5959, 0.4127], ["O", "4e", 0.0761, 0.2093, 0.7125], ["O", "4e", 0.0883, 0.5873, 0.9352], ["O", "4e", 0.2135, 0.0631, 0.7572], ["O", "4e", 0.2225, 0.7031, 0.527], ["O", "4e", 0.3514, 0.1967, 0.1539], ["O", "4e", 0.3508, 0.5731, 0.5199], ["O", "4e", 0.4008, 0.0701, 0.314], ["O", "4e", 0.4804, 0.6745, 0.9635]]}}, "values": {"formation_energy_eV_per_atom": -2.652, "energy_above_hull_meV_per_atom": 6, "cohesive_energy_eV_per_atom": 5.69, "band_gap_eV": 4.8, "gap_is_direct": true, "least_direct_gap_eV": 4.8, "density_g_per_cm3": 3.28, "volume_Å3_per_atom": 10.0, "magnetic_order": "antiferromagnetic", "kind_of_order_is_decided_in_this_method": false, "net_moment_μB_per_formula_unit": 0.0, "dimensions_of_bonding": 3, "is_polar": false, "nearest_neighbours_Å": {"B–O": 1.35, "Li–O": 1.85, "Gd–O": 2.32}, "neighbours": {"Li1": "5 O at 1.99 to 2.18 Å [distorted LiO₅ trigonal bipyramid]", "Li2": "4 O at 1.89 to 2.08 Å [LiO₄, with angles of 71 to 126°]", "Li3": "6 O (5 at 1.92 to 2.37 and 1 at 2.71 Å) and 5 Li at 2.65 to 2.83 Å", "Li4": "5 O at 1.95 to 2.31 Å [distorted LiO₅ trigonal bipyramid]", "Li5": "5 O (4 at 1.89 to 2.22 and 1 at 2.60 Å) [distorted LiO₅ square pyramid]", "Li6": "4 O at 1.85 to 1.94 Å [LiO₄, with angles of 94 to 138°]", "Gd": "8 O at 2.32 to 2.54 Å", "B1, B2 and B3": "3 O at 1.35 to 1.39 Å", "O1": "1 B at 1.36 Å and 4 Li (3 at 1.89 to 2.07 and 1 at 2.37 Å)", "O2, O4 and O5": "1 B at 1.38 to 1.39 Å, 3 Li at 1.85 to 2.18 Å and 1 Gd at 2.40 to 2.44 Å", "O3 and O8": "1 B at 1.35 to 1.37 Å and 4 Li at 1.87 to 2.31 Å", "O6": "1 B at 1.38 Å, 2 Li at 2.05 and 2.71 Å and 2 Gd at 2.32 and 2.38 Å", "O7": "1 B at 1.39 Å, 4 Li (2 at 1.91 to 1.94, 1 at 2.23 and 1 at 2.60 Å) and 1 Gd at 2.41 Å", "O9": "1 B at 1.39 Å, 2 Li at 2.09 and 2.22 Å and 2 Gd at 2.37 and 2.54 Å"}, "shortest_distances_of_other_pairs_Å": {"Li–Li": 2.3, "Li–B": 2.35, "Gd–B": 2.82, "Li–Gd": 3.17, "Gd–Gd": 3.88}, "lowest_mixture_of_other_formulas": [{"formula": "Li3Gd(BO3)2", "space_group": "P2_1/c", "share_of_atoms": 0.632, "formation_energy_eV_per_atom": -2.797, "structure_is_from": "the Materials Project"}, {"formula": "Li3BO3", "space_group": "P2_1/c", "share_of_atoms": 0.368, "formation_energy_eV_per_atom": -2.42, "structure_is_from": "the Materials Project"}], "energy_above_that_mixture_meV_per_atom": 6}, "measured": ["Measured at an unlisted temperature: a = 7.228 Å, b = 16.506 Å, c = 6.693 Å and β = 105.37° (Zhang et al., Journal of Alloys and Compounds, 2002; COD 1510913). The relaxed volume is 1.2% smaller. In the measured cell, the relaxed fractional coordinates put the farthest atom 0.35 Å from its measured place. One Li atom's nearest neighbours in the measured crystal include O at 1.83 Å, and in the relaxed one those two lie 2.07 Å apart.", "Measured: volume 10.13 Å³/atom (diffraction)."], "notes_on_the_results": {"notes": ["DFT reaches this structure both by itself and after a learned potential has taken the relaxation's first steps. No distortion of lower symmetry was looked for, except any that an order of spins or orbitals brings, so the crystal may be unstable against one.", "The lowest orders that were compared lie within 1 meV per magnetic atom of each other, so in this method the crystal would order only below about 10 K, if at all, unless other pairs of spins couple more strongly.", "Through its 4 to 6 O, each Li shares edges with 2 to 6 Li, 0 to 2 Gd and 0 to 2 B, and corners with 3 to 7 Li (Li–O–Li 88 to 172°), 1 to 2 Gd and 2 to 4 B. Through its 8 O, Gd shares edges with 7 Li, 2 Gd and 3 B, and corners with 7 Li and 2 B. Through its 3 O, B1 shares edges with 2 Li and 1 Gd, and corners with 6 Li. Through its 3 O, B2 shares edges with 2 Li and 1 Gd, and corners with 7 Li. Through its 3 O, B3 shares edges with 2 Li and 1 Gd, and corners with 4 Li and 2 Gd.", "The formation energy is relative to bcc Li, ferromagnetic hcp Gd, α-rhombohedral B and O₂ molecules.", "The relaxed crystal is itself among the listed phases, one from the Materials Project, and the Materials Project or the COD lists a sample in its space group.", "The magnetic order is undecided, since the lowest states are too close to rank with confidence.", "The gap depends on the order: in r²SCAN and on the same k-points, another state, with a net moment of 3.5 μB per formula unit, has a gap that is 0.06 eV narrower.", "The band gap is direct, at Γ."]}, "run_times": {"relaxation_and_ground_state": ["The learned potential PET-OMat, first guess at the structure, which DFT may not use (76 atoms): 16 s on 4 vCPUs (AMD EPYC).", "r²SCAN single point, 21 runs (spin-polarised): from 15 s (76 atoms, 8 k-points, light settings) to 2.0 min (76 atoms, 60 k-points) on 16 vCPUs (AMD EPYC), summing to 12 min.", "r²SCAN relaxation, 2 runs (76 atoms, spin-polarised): 34 s (8 k-points, 6 steps) and 38 s (20 k-points, 5 steps) on 16 vCPUs (AMD EPYC).", "r²SCAN single point with band energies, 2 runs (76 atoms, 60 k-points, spin-polarised): 1.8 min (bands at 5 k-points) and 3.0 min (bands at 46 k-points) on 16 vCPUs (AMD EPYC).", "Together these used 4.9 vCPU-hours."]}}